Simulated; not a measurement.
{"material": "amorphous Nb₀.₆La₀.₄O₂.₁ on GaN", "family": "amorphous insulators on GaN and silicon carbide", "design": {"channel": "GaN", "host": "Nb", "guest": "La", "share": 0.4, "nitrogen": 0}, "what": "one cell of amorphous Nb₀.₆La₀.₄O₂.₁", "formula": "La12Nb18O63", "method": "Quenched from the melt with the learned potential PET-MAD, which also gave the vibrations, and relaxed with its cell in r²SCAN (our DFT code). The gap with vibrations is from one snapshot, so its difference from the gap at rest is noisy. A gap is at Γ. It passes over one filled level for every 20 anions, and up to as many empty ones that are spread over fewer than ten atoms. The number of empty levels that are passed over is 0 in r²SCAN, 0 in HSE06, and in dielectric-dependent PBE0 0 at rest and 1 in the snapshot. So those four gaps may not all end on the same level. With no empty level passed over in each, and the same filled ones, the gaps would be 3.66, 4.71, 5.40 and 4.99 eV. Our DFT code is version 0.2.0, and VASP is version 6.6.1, in our patched build r10. PET-MAD gives forces in two ways, as the gradient of its energy and by a quicker direct prediction, which needn't agree with it. This cell was quenched with the gradient, and the glasses in the method's own check against measurements with the direct forces. The optical permittivity is from r²SCAN in VASP.", "check_against_measurements": {"summary": "Barriers for holes were compared with 18 photoemission values from three groups, mostly of simple oxides on GaN. A change of insulator within one group's values was 0.63 eV off, against 1.03 eV for predicting no change, but among the metal oxides alone it was hardly better than predicting no change. Barriers for electrons failed the same check (1.6 eV off, no better than no change), and oxynitrides, the interface's own dipole and the other properties are unchecked.", "properties": {"barrier for holes": {"bar": "missed, with an error in a change of 0.63 eV, where 0.5 was allowed and predicting no change gives 1.03", "least_change_taken_as_resolved": "0.65 eV"}}, "failed": {"barrier for electrons": "an error in a change of 1.63 eV, against a bar of 0.50 and 1.60 for predicting no change"}}, "known_limit": "Against 12 measured cases on GaN and SiC, ten of this method's conduction edges were within about 0.8 eV, as often high as low. MgO's was about 3 eV too low, and that of an oxide of Al and Ti 1.5 eV too high. So a change in the barrier for electrons between insulators was no better than predicting none.", "caveats": ["By our own rule, a cell is partly crystallised if its cations' strongest Bragg peak is over half a perfect crystal's. Glassy ones have 0.15 to 0.4 of it, and some lie between.", "The hybrid's gaps of these glasses can miss those of real films by about 2 eV either way. Silica's is 9.9 eV against a measured 8.9 (Afanas'ev and Stesmans, 2000), and MgO's barriers on GaN are 2.3 eV for holes and 0.1 for electrons, against a measured 1.2 and 2.8 (Supardan and colleagues, 2019)."], "quench_ps": 13.8, "partly_crystallised": false, "density_g_cm3": 5.177, "optical_permittivity_zz": 4.143, "gap_ev": {"r2scan": 3.658, "hse06": 4.709, "dielectric_dependent_pbe0": 5.399, "dielectric_dependent_pbe0_with_vibrations": 5.374}, "cations": {"La": {"anions_around": 7.417, "median_bond_angstrom": 2.509}, "Nb": {"anions_around": 5.611, "median_bond_angstrom": 1.952}}, "largest_force_left_ev_angstrom": 0.049, "structure_from_learned_potential": {"lattice_angstrom": [[11.215, 0.0, 0.0], [0.0, 11.215, 0.0], [0.0, 0.0, 11.215]], "sites_fractional": [["O", 0.6644, 0.6986, 0.0014], ["O", 0.6182, 0.371, 0.8353], ["O", 0.0137, 0.8425, 0.179], ["Nb", 0.7269, 0.6572, 0.4051], ["Nb", 0.4768, 0.5018, 0.4555], ["Nb", 0.8519, 0.4343, 0.0498], ["O", 0.4053, 0.3006, 0.9167], ["O", 0.1991, 0.3273, 0.1044], ["La", 0.5464, 0.6033, 0.1466], ["O", 0.8191, 0.772, 0.4788], ["O", 0.8491, 0.9833, 0.0602], ["Nb", 0.0103, 0.0, 0.128], ["La", 0.2385, 0.1593, 0.9779], ["La", 0.8549, 0.7392, 0.068], ["O", 0.2876, 0.3214, 0.6341], ["O", 0.7376, 0.6743, 0.2406], ["O", 0.8438, 0.2584, 0.722], ["Nb", 0.2837, 0.0683, 0.2898], ["O", 0.5674, 0.6726, 0.4486], ["O", 0.3886, 0.6912, 0.7902], ["La", 0.8797, 0.1449, 0.891], ["O", 0.6449, 0.2289, 0.2953], ["O", 0.8731, 0.7098, 0.7292], ["O", 0.4218, 0.0332, 0.9158], ["O", 0.9817, 0.4653, 0.7014], ["O", 0.1235, 0.4336, 0.5192], ["O", 0.0184, 0.6898, 0.9437], ["La", 0.0545, 0.2724, 0.2888], ["O", 0.1284, 0.6886, 0.447], ["O", 0.2705, 0.5778, 0.0677], ["O", 0.4328, 0.7709, 0.0248], ["O", 0.5017, 0.5395, 0.9411], ["O", 0.3695, 0.1032, 0.1396], ["O", 0.683, 0.4298, 0.0801], ["O", 0.813, 0.0219, 0.5151], ["Nb", 0.586, 0.0197, 0.9079], ["La", 0.9986, 0.8777, 0.4069], ["La", 0.7413, 0.8788, 0.6651], ["O", 0.1402, 0.1132, 0.1754], ["O", 0.0166, 0.1966, 0.5174], ["O", 0.7857, 0.5153, 0.4692], ["Nb", 0.1248, 0.0335, 0.6877], ["O", 0.4022, 0.9093, 0.249], ["Nb", 0.126, 0.3616, 0.6884], ["Nb", 0.5504, 0.6909, 0.8682], ["O", 0.5569, 0.9113, 0.5792], ["O", 0.4487, 0.4039, 0.1307], ["O", 0.1325, 0.6779, 0.7389], ["O", 0.243, 0.9191, 0.0471], ["O", 0.0503, 0.0554, 0.9702], ["O", 0.6381, 0.6357, 0.7457], ["Nb", 0.4975, 0.9072, 0.4278], ["La", 0.7553, 0.4469, 0.6861], ["O", 0.8607, 0.5043, 0.8971], ["O", 0.5904, 0.8638, 0.8355], ["O", 0.8568, 0.3577, 0.2677], ["O", 0.604, 0.4806, 0.3289], ["O", 0.2606, 0.0885, 0.6037], ["O", 0.6329, 0.9005, 0.3292], ["O", 0.7104, 0.0531, 0.7979], ["O", 0.9281, 0.287, 0.0442], ["La", 0.2267, 0.7394, 0.9367], ["O", 0.5906, 0.9569, 0.0648], ["O", 0.9295, 0.0651, 0.2664], ["La", 0.7124, 0.0532, 0.2176], ["O", 0.1962, 0.4477, 0.8039], ["O", 0.423, 0.0677, 0.4155], ["O", 0.1484, 0.4664, 0.2836], ["O", 0.3728, 0.8047, 0.4508], ["O", 0.5552, 0.4633, 0.5948], ["O", 0.2005, 0.9371, 0.7921], ["Nb", 0.8728, 0.1611, 0.5833], ["O", 0.335, 0.5641, 0.5453], ["Nb", 0.7238, 0.3551, 0.3591], ["O", 0.1785, 0.9584, 0.3443], ["Nb", 0.9878, 0.6181, 0.7925], ["O", 0.9467, 0.044, 0.7086], ["O", 0.4278, 0.3442, 0.4366], ["O", 0.6299, 0.1822, 0.999], ["O", 0.3553, 0.5462, 0.3154], ["Nb", 0.2882, 0.4513, 0.1633], ["Nb", 0.4046, 0.9271, 0.0862], ["Nb", 0.5546, 0.3357, 0.9822], ["La", 0.4104, 0.4522, 0.7579], ["O", 0.1101, 0.2095, 0.7663], ["La", 0.276, 0.7795, 0.6209], ["O", 0.4975, 0.1953, 0.6309], ["O", 0.9253, 0.5505, 0.1311], ["O", 0.0987, 0.9079, 0.5792], ["O", 0.7668, 0.2828, 0.5065], ["Nb", 0.2008, 0.546, 0.426], ["O", 0.2438, 0.2088, 0.3685], ["Nb", 0.3762, 0.2037, 0.5356]]}, "structure_after_r2scan": {"lattice_angstrom": [[11.108, 0.338, 0.081], [0.338, 11.028, 0.111], [0.081, 0.111, 11.394]], "sites_fractional": [["O", 0.6639, 0.6969, 0.9942], ["O", 0.6208, 0.3791, 0.8282], ["O", 0.0036, 0.8414, 0.1947], ["Nb", 0.7182, 0.6713, 0.3903], ["Nb", 0.4776, 0.487, 0.4461], ["Nb", 0.8554, 0.45, 0.0338], ["O", 0.4116, 0.3049, 0.914], ["O", 0.2009, 0.3653, 0.0691], ["La", 0.5414, 0.6035, 0.1414], ["O", 0.8124, 0.7712, 0.4715], ["O", 0.8521, 0.9961, 0.0833], ["Nb", 0.0225, 0.0082, 0.1561], ["La", 0.222, 0.1814, 0.9835], ["La", 0.8532, 0.7618, 0.0695], ["O", 0.3033, 0.3095, 0.6403], ["O", 0.7398, 0.6695, 0.2302], ["O", 0.8221, 0.2545, 0.7156], ["Nb", 0.2826, 0.0667, 0.2908], ["O", 0.5496, 0.6793, 0.4252], ["O", 0.3852, 0.6853, 0.795], ["La", 0.8749, 0.1386, 0.9028], ["O", 0.6648, 0.2325, 0.3089], ["O", 0.8734, 0.7218, 0.7066], ["O", 0.4137, 0.0416, 0.9323], ["O", 0.9878, 0.4672, 0.7024], ["O", 0.1248, 0.4137, 0.5186], ["O", 0.006, 0.7138, 0.9285], ["La", 0.0461, 0.2682, 0.3483], ["O", 0.1094, 0.6752, 0.4472], ["O", 0.2723, 0.6085, 0.0918], ["O", 0.43, 0.7765, 0.0151], ["O", 0.5019, 0.54, 0.9417], ["O", 0.3618, 0.1092, 0.1472], ["O", 0.6866, 0.4317, 0.0726], ["O", 0.8088, 0.0198, 0.5353], ["Nb", 0.5845, 0.0278, 0.9209], ["La", 0.9971, 0.8679, 0.4172], ["La", 0.7092, 0.8745, 0.6627], ["O", 0.1329, 0.147, 0.1884], ["O", 0.0408, 0.1652, 0.5465], ["O", 0.7781, 0.5206, 0.4567], ["Nb", 0.13, 0.0309, 0.6882], ["O", 0.407, 0.902, 0.2425], ["Nb", 0.137, 0.3565, 0.6937], ["Nb", 0.5493, 0.6997, 0.8685], ["O", 0.5146, 0.8738, 0.5766], ["O", 0.4465, 0.4079, 0.1276], ["O", 0.1359, 0.6762, 0.7364], ["O", 0.2302, 0.9227, 0.0641], ["O", 0.0487, 0.0611, 0.9955], ["O", 0.6385, 0.6508, 0.7391], ["Nb", 0.4832, 0.8702, 0.4184], ["La", 0.7599, 0.4634, 0.6833], ["O", 0.8552, 0.5276, 0.8825], ["O", 0.565, 0.8718, 0.8322], ["O", 0.8675, 0.3683, 0.2414], ["O", 0.6025, 0.4779, 0.3224], ["O", 0.2794, 0.0734, 0.616], ["O", 0.6375, 0.8788, 0.3357], ["O", 0.7199, 0.0259, 0.8176], ["O", 0.9382, 0.3056, 0.0025], ["La", 0.2158, 0.7466, 0.9349], ["O", 0.5964, 0.9498, 0.0656], ["O", 0.9253, 0.0696, 0.2868], ["La", 0.7083, 0.0467, 0.2326], ["O", 0.202, 0.4429, 0.8049], ["O", 0.4227, 0.0482, 0.4112], ["O", 0.1524, 0.4515, 0.291], ["O", 0.3381, 0.8002, 0.4338], ["O", 0.5616, 0.4654, 0.5866], ["O", 0.2008, 0.9265, 0.7967], ["Nb", 0.8797, 0.1525, 0.5953], ["O", 0.3314, 0.5556, 0.546], ["Nb", 0.7466, 0.3635, 0.3482], ["O", 0.1574, 0.964, 0.3123], ["Nb", 0.9851, 0.6293, 0.7847], ["O", 0.9549, 0.0443, 0.7252], ["O", 0.4366, 0.3295, 0.441], ["O", 0.6351, 0.1828, 0.9933], ["O", 0.3513, 0.5408, 0.3225], ["Nb", 0.281, 0.4613, 0.1622], ["Nb", 0.3945, 0.9293, 0.0814], ["Nb", 0.5544, 0.3492, 0.9758], ["La", 0.4145, 0.4571, 0.7518], ["O", 0.1195, 0.2054, 0.775], ["La", 0.2892, 0.7756, 0.6245], ["O", 0.5219, 0.155, 0.6148], ["O", 0.935, 0.5621, 0.1081], ["O", 0.1106, 0.909, 0.5778], ["O", 0.8376, 0.2827, 0.4733], ["Nb", 0.199, 0.5355, 0.4306], ["O", 0.2475, 0.1995, 0.3865], ["Nb", 0.3884, 0.1817, 0.5388]]}, "run_times": ["r²SCAN and HSE06 on the channel's crystal in our DFT code (4 atoms): 11 s on 16 vCPUs (Intel Xeon).", "melt and quench of the insulator on the channel with PET-MAD, 10 runs (276 atoms): 836 to 1,440 s each on 16 vCPUs (AMD EPYC, Intel Xeon).", "r²SCAN relaxation of the stack in our DFT code, 10 runs (366 atoms): 447 to 1,563 s each on 16 vCPUs (AMD EPYC, Intel Xeon).", "melt, quench and vibrations of the glass with PET-MAD, on its energy's gradient, 6 runs (93 atoms): 2,427 to 3,972 s each on 4 vCPUs (AMD EPYC).", "r²SCAN relaxation of the glass in our DFT code, 6 runs (93 atoms): 276 to 572 s each on 16 vCPUs (AMD EPYC).", "levels of the glass in our DFT code, once with HSE06 and twice with dielectric-dependent PBE0, 6 runs (93 atoms): 228 to 633 s each on 16 vCPUs (AMD EPYC, Intel Xeon)."]}